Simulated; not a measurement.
{"formula": "BaZnSi", "space_group": "P6_3/mmc", "property": "band gap", "method": {"name": "HSE06, without phonons or spin–orbit coupling", "program": "dft", "known_error": "In our tests HSE06 closed several narrow gaps, of up to 0.3 eV, and an optical one of 0.75 eV. A zero can also be false where the real crystal has a lower symmetry."}, "values": {"band_gap_eV": 0.0}, "structure": {"cell": {"a": 4.349, "c": 9.848}, "sites": [["Ba", "2a", 0, 0, 0], ["Zn", "2c", "1/3", "2/3", 0.25], ["Si", "2d", "1/3", "2/3", 0.75]], "relaxed_in": "r²SCAN", "starting_structure": "a measured one from the Crystallography Open Database"}, "ground_state": {"method": "r²SCAN", "program": "dft", "energy_above_hull_meV_per_atom": 0, "band_gap_eV": 0.0, "magnetic_order": "none"}, "run_times": {"this_property": ["HSE06 single point with band energies (6 atoms, 108 k-points, bands at 2 k-points): 25 s on 16 vCPUs (AMD EPYC)."]}}